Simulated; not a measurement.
{"formula": "Tl2HfBr4Cl2", "space_group": "C2/m", "property": "relaxed structure and formation energy", "method": {"name": "r²SCAN+rVV10", "program": "our DFT code"}, "notes": ["The values with spin–orbit coupling rest on a further run, with no atom moved. All the others leave it out. In our tests on six compounds, our DFT code and VASP differed by 0.01 eV per atom on average in the coupling's effect on the formation energy.", "The hull is built from a list of measured and predicted phases of these elements, in the same method. Most of those were relaxed by a learned potential and then loosely by DFT, which in a few left the potential's cell as it was.", "In our tests the cohesive energies of 22 transition metals missed by 0.4 eV per atom on average, and a compound carries its elements' errors in proportion.", "Without spin–orbit coupling, which lowers free atoms of Tl, Pb, Bi and Po, the cohesive energy is too high.", "The formation energy is relative to hcp Tl, hcp Hf, solid Br₂ and Cl₂ molecules.", "Our list of phases has no other structure of this formula, so none was compared.", "The gap of a halide in r²SCAN+rVV10 is typically 25 to 35% too narrow, by our tests."], "structure": {"cell": {"a": 12.177, "b": 7.383, "c": 7.535, "beta": 127.56}, "sites": [["Tl", "4i", 0.2477, 0, 0.731], ["Hf", "2a", 0, 0, 0], ["Br", "8j", 0.0318, 0.249, 0.7879], ["Cl", "4i", 0.2476, 0, 0.2996]], "relaxed_in": "r²SCAN+rVV10", "before_relaxation": {"source": "a calculated one from the Alexandria database", "space_group": "C2/m", "cell": {"a": 12.876, "b": 7.607, "c": 7.649, "beta": 126.01}, "sites": [["Tl", "4i", 0.2472, 0, 0.7556], ["Hf", "2a", 0, 0, 0], ["Br", "8j", 0.0415, 0.2442, 0.8029], ["Cl", "4i", 0.2278, 0, 0.3007]]}}, "values": {"formation_energy_eV_per_atom": -1.52, "energy_above_hull_meV_per_atom": 0, "cohesive_energy_eV_per_atom": 3.74, "band_gap_eV": 3.47, "gap_is_direct": false, "least_direct_gap_eV": 3.52, "density_g_per_cm3": 6.05, "volume_Å3_per_atom": 29.83, "magnetic_order": "none", "formation_energy_with_spin_orbit_eV_per_atom": -1.476, "band_gap_with_spin_orbit_eV": 3.41, "least_direct_gap_with_spin_orbit_eV": 3.44, "dimensions_of_bonding": 3, "is_polar": false, "nearest_neighbours_Å": {"Hf–Cl": 2.43, "Hf–Br": 2.61, "Tl–Cl": 3.25}, "neighbours": {"Tl": "3 Cl (1 at 3.25 and 2 at 3.70 Å) and 8 Br at 3.44 to 3.75 Å [1 more Cl at 4.29 Å]", "Hf": "2 Cl at 2.43 Å and 4 Br at 2.61 Å [HfCl₂Br₄ octahedron]", "Br": "1 Hf at 2.61 Å and 2 Tl at 3.44 and 3.45 Å", "Cl": "1 Hf at 2.43 Å and 3 Tl (1 at 3.25 and 2 at 3.70 Å)"}, "lowest_mixture_of_other_formulas": [{"formula": "Tl2HfBr6", "space_group": "P2_1/c", "share_of_atoms": 0.667, "formation_energy_eV_per_atom": -1.362, "structure_is_from": "OQMD"}, {"formula": "Tl2HfCl6", "space_group": "P2_1/c", "share_of_atoms": 0.333, "formation_energy_eV_per_atom": -1.836, "structure_is_from": "Alexandria"}], "energy_above_that_mixture_meV_per_atom": 0}, "notes_on_the_results": {"notes": ["DFT reaches this structure both by itself and after a learned potential has taken the relaxation's first steps. No distortion of lower symmetry was looked for, except any that an order of spins or orbitals brings, so the crystal may be unstable against one.", "Through its 8 Br and 3 Cl, Tl shares faces with 4 Tl and 3 Hf, edges with 2 Tl and 1 Hf, and corners with 10 Tl. Through its 4 Br and 2 Cl, Hf shares faces with 6 Tl, and edges with 2 Tl.", "No moments survive from a start with parallel spins.", "The band gap is indirect, from a point near k = (1, 0.13, 0) to Γ. The least direct gap lies at Γ. Here k is in the reciprocal axes of the conventional cell."], "on_the_method": {"known_error": "On compounds with a large volume per atom in our tests, it missed measured formation enthalpies by 0.06 eV per atom and volumes by 1.7% on average. Its competing phases and elements may have used any of our builds. Put on one zero, their energies agreed within 0.13 meV per atom in nine of ten, but about one magnetic run in fifty ended in another state."}}, "run_times": {"relaxation_and_ground_state": ["The learned potential PET-MAD, first guess at the structure, which DFT may not use (9 atoms): 18 s on 4 vCPUs (AMD EPYC).", "Our DFT code, r²SCAN+rVV10 single point, 3 runs (9 atoms): from 11 s (24 k-points) to 24 s (36 k-points, spin-polarised) on 4 vCPUs (Intel Xeon), summing to 52 s.", "Our DFT code, r²SCAN+rVV10 relaxation, 2 runs (9 atoms): 12 s (144 k-points, 2 steps) and 15 s (36 k-points, 7 steps) on 16 vCPUs (Intel Xeon).", "Our DFT code, r²SCAN+rVV10 relaxation, 2 runs (9 atoms, 24 k-points): 13 s (4 steps) and 17 s (5 steps) on 4 vCPUs (Intel Xeon).", "Our DFT code, r²SCAN+rVV10 single point with band energies (9 atoms, 36 k-points, bands at 78 k-points): 11 s on 16 vCPUs (Intel Xeon).", "Our DFT code, r²SCAN+rVV10 single point with band energies, 2 runs (9 atoms, 36 k-points): 14 s (bands at 15 k-points) and 19 s (bands at 24 k-points) on 4 vCPUs (Intel Xeon).", "Our DFT code, r²SCAN+rVV10+SOC single point with band energies (9 atoms, 24 k-points, bands at 11 k-points): 8 s on 16 vCPUs (Intel Xeon).", "Together these used 21 vCPU-minutes."]}}